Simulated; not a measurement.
{"formula": "Ba2AuP", "space_group": "R-3m", "property": "effective masses", "method": {"name": "r²SCAN+rVV10 without spin–orbit coupling or phonons, as the bare bands' conductivity masses, averaged over each edge's carriers at 300 K", "program": "The DFT code and BoltzTraP2 26.3.1", "known_error": "We have no test on bands as narrow as its holes', whose masses depend strongly on the functional, and whose real carriers often hop as small polarons, while in our tests the electrons' masses of 12 semiconductors were 8% off HSE06's."}, "notes": ["A carrier's mass is the harmonic mean over directions.", "The distance to the next band is the least at one k-point, among the states within 0.1 eV of the edge.", "Spin–orbit coupling on its heavy atoms can change the masses markedly.", "Coordinates of k are in the reciprocal axes of the conventional cell."], "caution": "The crystal's structure or ground state is in some doubt; see the notes after the results.", "values": {"electron_mass_mₑ": 0.35, "electron_masses_by_direction_mₑ": {"in the ab plane": 0.37, "along c": 0.31}, "electron_density_of_states_mass_mₑ": 0.73, "effective_density_of_conduction_states_at_300_K_per_cm3": 1.6e+19, "conduction_bottom_at": "zone-boundary point k = (0.5, 0, 0.5)", "distance_to_the_next_conduction_band_eV": 0.93, "hole_mass_mₑ": 4.8, "hole_masses_by_direction_mₑ": {"in the ab plane": 4.1, "along c": 6.8}, "hole_density_of_states_mass_mₑ": 17, "effective_density_of_valence_states_at_300_K_per_cm3": 1.7e+21, "valence_top_at": "near k = (0.23, 0.23, 1.5)", "distance_to_the_next_valence_band_eV": 0.0}, "structure": {"cell": {"a": 4.684, "c": 22.633}, "sites": [["Ba", "6c", 0, 0, 0.2408], ["Au", "3a", 0, 0, 0], ["P", "3b", 0, 0, 0.5]], "relaxed_in": "r²SCAN+rVV10", "starting_structure": "a calculated one from the Alexandria database"}, "ground_state": {"method": "r²SCAN+rVV10", "program": "dft", "energy_above_hull_meV_per_atom": 82, "magnetic_order": "none"}, "notes_on_the_results": {"notes": ["The valence band comes within 0.02 eV of its top at the zone-boundary point k = (0.5, 0, 0.5) too.", "The remaining notes are on the crystal's structure and ground state.", "Another structure of this formula, one built by analogy with a form of Ba₂AuAs, in space group Fm-3m, lies 50 meV per atom below the crystal.", "At its size, the gap in r²SCAN+rVV10 is typically 20 to 40% too narrow, by our tests, and can be under half the real one."]}, "run_times": {"this_property": ["r²SCAN+rVV10 single point with band energies, 3 runs (4 atoms, 196 k-points): from 11 s (bands at 1 k-point) to 19 s (bands at 195 k-points) on 4 vCPUs (Intel Xeon), summing to 46 s.", "r²SCAN+rVV10 single point with band energies, 4 runs (4 atoms, 196 k-points): from 7 s (bands at 275 k-points) to 11 s (bands at 320 k-points) on 16 vCPUs (Intel Xeon), summing to 36 s.", "BoltzTraP2, band interpolation and Boltzmann transport (4 atoms, 4 bands, 753 irreducible k-points): 27 s on 4 vCPUs (Intel Xeon).", "Together these used 14 vCPU-minutes."]}}